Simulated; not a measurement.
{"formula": "Cs3YSb2Te6", "space_group": "C2/m", "property": "Bader charges", "method": {"name": "r²SCAN+rVV10, with Bader's analysis of the density", "program": "our DFT code", "known_error": "In our tests on over 100 crystals, our DFT code's and VASP's mean charges of an element differed by 0.01 e in the median, and by about 0.3 e at most, in perchlorates, where our DFT code's match a calculation with all the electrons."}, "notes": ["A Bader charge is not an oxidation state: in a salt it's usually smaller, and in an alloy it also counts how the atoms share the space.", "Our own script averages the atoms' charges, and gives any maximum of the density on a bond between two like atoms of a non-metal or metalloid to those atoms.", "The values leave out spin–orbit coupling.", "The remaining notes are on the crystal's structure and ground state.", "The gap in r²SCAN+rVV10 is typically 20 to 30% too narrow, by our tests.", "With spin–orbit coupling a gap in r²SCAN+rVV10 is usually too narrow, so it needn't be nearer the real one than the gap without."], "values": {"mean_charges_e": {"Cs": 0.74, "Y": 1.87, "Sb": 0.75, "Te": -0.93}, "mean_basin_volumes_Å3": {"Cs": 40.2, "Y": 16.9, "Sb": 25.5, "Te": 46.5}}, "structure": {"cell": {"a": 7.817, "b": 13.54, "c": 9.217, "beta": 106.42}, "sites": [["Cs", "2a", 0, 0, 0], ["Cs", "4g", 0, 0.3338, 0], ["Y", "2d", 0, 0.5, 0.5], ["Sb", "4h", 0, 0.1667, 0.5], ["Te", "4i", 0.2287, 0, 0.6894], ["Te", "8j", 0.2305, 0.3328, 0.6898]], "relaxed_in": "r²SCAN+rVV10", "starting_structure": "a calculated one from the Alexandria database"}, "ground_state": {"method": "r²SCAN+rVV10", "program": "our DFT code", "energy_above_hull_meV_per_atom": 17, "magnetic_order": "none"}, "run_times": {"this_property": ["Our DFT code, r²SCAN+rVV10 single point with Bader charges (12 atoms, 100 k-points): 19 s on 16 vCPUs (Intel Xeon)."]}}